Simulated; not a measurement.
{"series": "Permittivity and gap: perovskite CaTiO₃, as a (hkl) film clamped to the lattice of SrRuO₃", "what_changes": "the film's plane", "about": "These values are gathered from the members' own records, and the series may have further members that aren't given here. A pair of members is compared in the methods that have both. The methods disagree on it if two put it in opposite orders, each by more than any stated margin, and it's otherwise too close to tell if one is within that margin. Signs are counted likewise. A percentage is null where the mean size is within the margin. Agreement between methods doesn't show that they're right.", "quantities": [{"quantity": "1000 over the static permittivity normal to the film", "methods_and_checks": ["DFT in VASP at 0 K, in small ordered cells, from structures that the learned potential PET-MAD proposed. Each functional has its own relaxations. A ferroelectric cell's permittivity is that of one frozen domain. So a dopant or strain that makes it more polar can lower it here, and yet raise it at room temperature, by bringing the Curie point nearer. No such permittivity has a check against measurements. Of the checks against measurements that bear on such cells, r²SCAN+rVV10 passed 2 and missed 3, as the members' records say. Undoped CaTiO₃'s permittivity in r²SCAN+rVV10 is about 290 to 590 along its axes, against a measured 170 at room temperature (quoted by Železný and others)."], "members": [{"member": "(001)", "note": "By formal charges, its ions' shifts give a polarisation in µC/cm² of 22.9 in r²SCAN+rVV10, 23.6 in PBEsol and 19.6 in the LDA. Its own record lists a doubt.", "r²SCAN+rVV10": 15.9, "PBEsol": 14.7, "LDA": 16.5}, {"member": "(110)", "note": "By formal charges, its ions' shifts give a polarisation in µC/cm² of 17.1 in r²SCAN+rVV10, 17.7 in PBEsol and 14.7 in the LDA. Its own record lists a doubt.", "r²SCAN+rVV10": 5.7, "PBEsol": 5.4, "LDA": 7.2}, {"member": "(111)", "note": "By formal charges, its ions' shifts give a polarisation in µC/cm² of 16.7 in r²SCAN+rVV10, 17.3 in PBEsol and 11.2 in the LDA. Its own record lists a doubt.", "r²SCAN+rVV10": 6.5, "PBEsol": 5.9, "LDA": 5.7}], "agreement": {"margin": 0.4, "all methods": {"on_each_member's_sign": {"agree": 3, "disagree": 0}, "on_each_pair's_order": {"agree": 2, "disagree": 1}}, "PBEsol against r²SCAN+rVV10": {"on_each_member's_sign": {"agree": 3, "disagree": 0}, "on_each_pair's_order": {"agree": 3, "disagree": 0}, "mean_difference": -0.7, "mean_absolute_difference_as_percent_of_the_mean_size": 7.5, "mean_absolute_difference_in_changes_between_members_as_percent_of_their_mean_size": 8.8}, "LDA against r²SCAN+rVV10": {"on_each_member's_sign": {"agree": 3, "disagree": 0}, "on_each_pair's_order": {"agree": 2, "disagree": 1}, "mean_difference": 0.433, "mean_absolute_difference_as_percent_of_the_mean_size": 10.3, "mean_absolute_difference_in_changes_between_members_as_percent_of_their_mean_size": 22.5}}}, {"quantity": "1000 over the mean static permittivity", "methods_and_checks": ["DFT in VASP at 0 K, in small ordered cells, from structures that the learned potential PET-MAD proposed. Each functional has its own relaxations. A ferroelectric cell's permittivity is that of one frozen domain. So a dopant or strain that makes it more polar can lower it here, and yet raise it at room temperature, by bringing the Curie point nearer. No such permittivity has a check against measurements. Of the checks against measurements that bear on such cells, r²SCAN+rVV10 passed 2 and missed 3, as the members' records say. Undoped CaTiO₃'s permittivity in r²SCAN+rVV10 is about 290 to 590 along its axes, against a measured 170 at room temperature (quoted by Železný and others)."], "members": [{"member": "(001)", "note": "By formal charges, its ions' shifts give a polarisation in µC/cm² of 22.9 in r²SCAN+rVV10, 23.6 in PBEsol and 19.6 in the LDA. Its own record lists a doubt.", "r²SCAN+rVV10": 18.2, "PBEsol": 18.0, "LDA": 16.0}, {"member": "(110)", "note": "By formal charges, its ions' shifts give a polarisation in µC/cm² of 17.1 in r²SCAN+rVV10, 17.7 in PBEsol and 14.7 in the LDA. Its own record lists a doubt.", "r²SCAN+rVV10": 6.5, "PBEsol": 6.7, "LDA": 8.4}, {"member": "(111)", "note": "By formal charges, its ions' shifts give a polarisation in µC/cm² of 16.7 in r²SCAN+rVV10, 17.3 in PBEsol and 11.2 in the LDA. Its own record lists a doubt.", "r²SCAN+rVV10": 6.0, "PBEsol": 5.9, "LDA": 5.7}], "agreement": {"margin": 0.4, "all methods": {"on_each_member's_sign": {"agree": 3, "disagree": 0}, "on_each_pair's_order": {"agree": 3, "disagree": 0}}, "PBEsol against r²SCAN+rVV10": {"on_each_member's_sign": {"agree": 3, "disagree": 0}, "on_each_pair's_order": {"agree": 3, "disagree": 0}, "mean_difference": -0.0333, "mean_absolute_difference_as_percent_of_the_mean_size": 1.6, "mean_absolute_difference_in_changes_between_members_as_percent_of_their_mean_size": 3.3}, "LDA against r²SCAN+rVV10": {"on_each_member's_sign": {"agree": 3, "disagree": 0}, "on_each_pair's_order": {"agree": 3, "disagree": 0}, "mean_difference": -0.2, "mean_absolute_difference_as_percent_of_the_mean_size": 14.3, "mean_absolute_difference_in_changes_between_members_as_percent_of_their_mean_size": 33.6}}}, {"quantity": "the permittivity between fields of ±1 MV/cm normal to the film", "methods_and_checks": ["DFT in VASP at 0 K, in small ordered cells, from structures that the learned potential PET-MAD proposed. Each functional has its own relaxations. Of the checks against measurements that bear on such cells, r²SCAN+rVV10 passed none and missed 1, as the members' records say."], "members": [{"member": "(001)", "note": "Its own record lists a doubt.", "r²SCAN+rVV10": 62.2, "PBEsol": 66.6, "LDA": 59.9}, {"member": "(110)", "note": "Its own record lists a doubt.", "r²SCAN+rVV10": 165.0, "PBEsol": 177.0, "LDA": 129.0}, {"member": "(111)", "note": "The field switches it in the LDA. Its own record lists a doubt.", "r²SCAN+rVV10": 219.0, "PBEsol": 223.0, "LDA": 235.0}], "agreement": {"margin": 6.6, "all methods": {"on_each_member's_sign": {"agree": 3, "disagree": 0}, "on_each_pair's_order": {"agree": 3, "disagree": 0}}, "PBEsol against r²SCAN+rVV10": {"on_each_member's_sign": {"agree": 3, "disagree": 0}, "on_each_pair's_order": {"agree": 3, "disagree": 0}, "mean_difference": 6.8, "mean_absolute_difference_as_percent_of_the_mean_size": 4.6, "mean_absolute_difference_in_changes_between_members_as_percent_of_their_mean_size": 5.1}, "LDA against r²SCAN+rVV10": {"on_each_member's_sign": {"agree": 3, "disagree": 0}, "on_each_pair's_order": {"agree": 3, "disagree": 0}, "mean_difference": -7.43, "mean_absolute_difference_as_percent_of_the_mean_size": 12.2, "mean_absolute_difference_in_changes_between_members_as_percent_of_their_mean_size": 33.2}}}, {"quantity": "the gap, in eV", "methods_and_checks": ["DFT in VASP at 0 K, in small ordered cells, from structures that the learned potential PET-MAD proposed. Each functional has its own relaxations, but for the hybrids and any G₀W₀, which are on the r²SCAN+rVV10 structures. Of the checks against measurements that bear on such cells, HSE06 passed 1 and missed none, as the members' records say."], "members": [{"member": "(001)", "note": "Its own record lists a doubt.", "r²SCAN+rVV10": 3.15, "PBEsol": 2.78, "LDA": 2.7, "HSE06": 4.32, "dielectric-dependent hybrid": 4.35}, {"member": "(110)", "note": "Its own record lists a doubt.", "r²SCAN+rVV10": 3.0, "PBEsol": 2.62, "LDA": 2.59, "HSE06": 4.18, "dielectric-dependent hybrid": 4.14}, {"member": "(111)", "note": "Its own record lists a doubt.", "r²SCAN+rVV10": 2.96, "PBEsol": 2.58, "LDA": 2.43, "HSE06": 4.13, "dielectric-dependent hybrid": 4.1}], "agreement": {"margin": 0.02, "all methods": {"on_each_member's_sign": {"agree": 3, "disagree": 0}, "on_each_pair's_order": {"agree": 3, "disagree": 0}}, "PBEsol against r²SCAN+rVV10": {"on_each_member's_sign": {"agree": 3, "disagree": 0}, "on_each_pair's_order": {"agree": 3, "disagree": 0}, "mean_difference": -0.377, "mean_absolute_difference_as_percent_of_the_mean_size": 12.4, "mean_absolute_difference_in_changes_between_members_as_percent_of_their_mean_size": 5.3}, "LDA against r²SCAN+rVV10": {"on_each_member's_sign": {"agree": 3, "disagree": 0}, "on_each_pair's_order": {"agree": 3, "disagree": 0}, "mean_difference": -0.463, "mean_absolute_difference_as_percent_of_the_mean_size": 15.3, "mean_absolute_difference_in_changes_between_members_as_percent_of_their_mean_size": 63.2}, "HSE06 against r²SCAN+rVV10": {"on_each_member's_sign": {"agree": 3, "disagree": 0}, "on_each_pair's_order": {"agree": 3, "disagree": 0}, "mean_difference": 1.17, "mean_absolute_difference_as_percent_of_the_mean_size": 38.6, "mean_absolute_difference_in_changes_between_members_as_percent_of_their_mean_size": 5.3}, "dielectric-dependent hybrid against r²SCAN+rVV10": {"on_each_member's_sign": {"agree": 3, "disagree": 0}, "on_each_pair's_order": {"agree": 3, "disagree": 0}, "mean_difference": 1.16, "mean_absolute_difference_as_percent_of_the_mean_size": 38.2, "mean_absolute_difference_in_changes_between_members_as_percent_of_their_mean_size": 31.6}}}]}